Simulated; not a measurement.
{"formula": "BaRuO3", "space_group": "R-3m", "property": "the optical frequencies, with the atoms that move in each", "method": {"name": "lattice dynamics at Γ, starting from the crystal as relaxed in HSEsol", "program": "our DFT code", "run_in": "HSEsol", "as_run": ["Our DFT code calculated the vibrations at Γ by perturbation theory in HSEsol, for the relaxed crystal, in its magnetic order. The force constants come from a coarser k-mesh than usual, on which soft polar vibrations come out too soft."], "in_general": "The harmonic frequencies at the zone centre of the primitive cell are calculated in the ground state's own method and magnetic order, for a metal or an insulator. They leave out the longitudinal shift, anharmonicity and the rest of the zone, so they can't show that a crystal is stable. Against 15 or more crystals' measurements, r²SCAN's and HSE06's highest frequency was typically 2 or 3% off, more if soft. Our DFT code gives the force constants, or VASP the forces on displaced atoms, from which our own scripts take them. The scripts impose the crystal's symmetry and the acoustic sum rule, and find the modes."}, "notes": ["Our DFT code calculated the vibrations at Γ by perturbation theory in HSEsol, for the relaxed crystal, in its magnetic order. The force constants come from a coarser k-mesh than usual, on which soft polar vibrations come out too soft."], "values": {"lowest_optical_vibration_at_Γ_in_cm⁻¹": 61, "highest_vibration_at_Γ_without_the_longitudinal_shift_in_cm⁻¹": 731}, "structure": {"cell": {"a": 5.687, "c": 21.311}, "sites": [["Ba", "3a", 0, 0, 0], ["Ba", "6c", 0, 0, 0.2186], ["Ru", "3b", 0, 0, 0.5], ["Ru", "6c", 0, 0, 0.3842], ["O", "9e", 0.5, 0, 0], ["O", "18h", 0.1564, 0.8436, 0.5606]], "relaxed_in": "HSEsol", "starting_structure": "a calculated one from the Materials Project"}, "notes_on_the_results": {"notes": ["Optical vibrations at Γ in cm⁻¹, each with the element that has the largest share of its kinetic energy: 61 (×2, 57% O), 76 (53% Ba), 84 (100% Ba), 85 (98% Ba), 99 (×2, 98% Ba), 111 (×2, 65% Ba), 129 (×2, 66% Ba), 180 (100% O), 195 (100% O), 210 (×2, 51% Ru), 244 (×2, 52% O), 279 (68% Ru), 309 (83% Ru), 318 (×2, 68% O), 320 (100% O), 321 (88% O), 329 (×2, 79% O), 360 (×2, 96% O), 442 (×2, 88% O), 454 (74% O), 480 (×2, 95% O), 506 (87% O), 555 (×2, 85% O), 588 (×2, 89% O), 605 (76% O), 623 (×2, 95% O), 683 (96% O), 731 (97% O). In a polar crystal these are the transverse frequencies.", "Each element's frequency in cm⁻¹, if one of its atoms moved in every primitive cell, all in step, with the other atoms held, as a root mean square over sites and directions: Ba 96, Ru 310 and O 441. The root mean square of all the frequencies at Γ, with the three acoustic ones as zero, is 371 cm⁻¹."]}, "run_times": {"this_calculation": ["Our DFT code, HSEsol DFPT Γ-point phonons with their ground state (15 atoms, 25 k-points, spin-polarised): 70 min on 16 vCPUs (Intel Xeon)."]}}